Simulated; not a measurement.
{"formula": "La2Ag2Sn", "space_group": "Immm", "property": "Bader charges", "method": {"name": "r²SCAN, with Bader's analysis of the density", "program": "our DFT code", "known_error": "In our tests on over 100 crystals, our DFT code's and VASP's mean charges of an element differed by 0.01 e in the median, and by about 0.3 e at most, in perchlorates, where our DFT code's match a calculation with all the electrons."}, "notes": ["A Bader charge is not an oxidation state: in a salt it's usually smaller, and in an alloy it also counts how the atoms share the space.", "Our own script averages the atoms' charges, and gives any maximum of the density on a bond between two like atoms of a non-metal or metalloid to those atoms.", "Electrons between the atoms, as in an electride, count as an atom's unless the density has a maximum there.", "The values leave out spin–orbit coupling."], "structure": {"cell": {"a": 4.614, "b": 6.311, "c": 9.191}, "sites": [["La", "4i", 0, 0, 0.296], ["Ag", "4g", 0, 0.2812, 0], ["Sn", "2b", 0, 0.5, 0.5]], "relaxed_in": "r²SCAN", "starting_structure": "a calculated one from the Alexandria database"}, "values": {"mean_charges_e": {"La": 1.35, "Ag": -0.91, "Sn": -0.88}, "mean_basin_volumes_Å3": {"La": 25.2, "Ag": 25.5, "Sn": 32.5}}, "ground_state": {"method": "r²SCAN", "program": "our DFT code", "energy_above_hull_meV_per_atom": 90, "magnetic_order": "none"}, "run_times": {"this_property": ["Our DFT code, r²SCAN single point with Bader charges (5 atoms, 768 k-points): 25 s on 4 vCPUs (AMD EPYC)."]}}